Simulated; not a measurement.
{"formula": "CaMg3Au", "space_group": "P2_1/m", "property": "Mössbauer parameters", "of": {"nucleus": "197Au"}, "method": {"name": "r²SCAN", "program": "dft", "known_error": "Those of linear gold(I) were 11 to 38% too small, and those of square-planar gold(III) up to 1.9 mm/s off, most of all where the measured one is near zero."}, "notes": ["Spin–orbit coupling is left out, which can move the gradients at and beside Au. In our tests it moved some heavy elements' by next to nothing, and Bi's in Bi₂Se₃ by over half.", "The line was fitted to shifts from −1.47 to +2.45 mm/s, so one outside that range may be further off."], "structure": {"cell": {"a": 5.714, "b": 5.963, "c": 7.478, "beta": 110.45}, "sites": [["Ca", "2e", 0.0932, 0.25, 0.3843], ["Mg", "2e", 0.0411, 0.25, 0.8919], ["Mg", "4f", 0.4919, 0.5016, 0.2033], ["Au", "2e", 0.6715, 0.25, 0.5396]], "relaxed_in": "r²SCAN", "starting_structure": "a calculated one from the Alexandria database"}, "values": {"sites": {"Au": {"isomer_shift_mm_per_s": null, "quadrupole_splitting_mm_per_s": -2.08, "Vzz_1e21_V_per_m2": -18.9, "asymmetry": 0.45, "Vzz_axis": "at 30° to its shortest bond (to Mg)"}}}, "ground_state": {"method": "r²SCAN", "program": "dft", "energy_above_hull_meV_per_atom": 50, "magnetic_order": "none"}, "notes_on_the_results": {"notes": ["The parameters are for atoms at rest. Velocities are for the γ ray of 77.3 keV. The splitting has the sign of eQVzz, for the ground level's tabulated quadrupole moment Q of +547 mb (Stone, IAEA, INDC(NDS)-0833, 2021).", "At Au the isomer shift comes out as +5.81 mm/s.", "By Löwdin's projections in the DFT code, Au's d orbitals hold 9.77 electrons, and dxy + dx²−y² − (dxz + dyz)/2 − dz² is 0.00, with z along the axis of Vzz. These counts move charge from anions to cations, so they compare only between sites with like neighbours, and to about 0.03 electron. A positive imbalance makes Vzz more positive, but uneven p orbitals, which aren't counted, often outweigh it.", "The isomer shift is against a source in Pt, from the density at the nucleus by a straight line that is fitted to the measured shifts of 12 sites. It misses those by nearly a fifth of their range, so the shift isn't given as a value."]}, "run_times": {"this_property": ["r²SCAN single point with electric field gradients (10 atoms, 1,680 k-points): 49 s on 16 vCPUs (Intel Xeon).", "r²SCAN single point with electric field gradients on a coarser k-mesh as a check (10 atoms, 756 k-points): 2.3 min on 4 vCPUs (Intel Xeon).", "r²SCAN single point (10 atoms, 392 k-points): 15 s on 16 vCPUs (AMD EPYC).", "Together these used 26 vCPU-minutes."]}}